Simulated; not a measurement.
{"formula": "C6H20CuN10", "space_group": "P-1", "property": "effective masses", "method": {"name": "r²SCAN+rVV10 without spin–orbit coupling or phonons, as the bare bands' conductivity masses, averaged over each edge's carriers at 300 K", "program": "The DFT code and BoltzTraP2 26.3.1"}, "notes": ["A carrier's mass is the harmonic mean over directions.", "The distance to the next band is the least at one k-point, among the states within 0.1 eV of the edge.", "A density-of-states mass is that of one band with both spins which would hold as many carriers.", "The moments are held in their order, which a real crystal may have lost at 300 K. Another order, even of nearly the same energy, can halve or double a heavy mass.", "Values are capped at 50 mₑ. A heavier mass is only rough, and the interpolation's noise can make it far too light.", "Coordinates of k are in the reciprocal axes of the conventional cell.", "The remaining notes are on the crystal's structure and ground state.", "r²SCAN makes azides too stable beside N₂. So an azide can seem stable though the real one would release energy by giving off N₂.", "Without a U, the gap in r²SCAN+rVV10 of a compound with moments on an open d shell can be several times too narrow.", "r²SCAN+rVV10 can choose the wrong magnetic order, or give one to a crystal that really has none."], "caution": "Some of these results are doubtful; see the notes after them.", "values": {"electron_mass_mₑ": 21, "electron_masses_by_direction_mₑ": {"along [011]": 9.1, "at 22° from [101]": 34, "at 18° from [110]": "over 50"}, "electron_density_of_states_mass_mₑ": 11, "effective_density_of_conduction_states_at_300_K_per_cm3": 9.6e+20, "conduction_bottom_at": "zone-boundary point k = (−0.5, 0.5, 0.5)", "distance_to_the_next_conduction_band_of_its_spin_eV": 2.45, "distance_to_the_conduction_bottom_of_the_other_spin_eV": 2.5, "hole_mass_mₑ": 12, "hole_masses_by_direction_mₑ": {"at 16° from [011]": 6.7, "at 13° from [1−11]": 14, "at 15° from [110]": 49}, "hole_density_of_states_mass_mₑ": 8.9, "effective_density_of_valence_states_at_300_K_per_cm3": 6.6e+20, "valence_top_at": "zone-boundary point k = (0, 0, 0.5)", "distance_to_the_next_valence_band_of_its_spin_eV": 0.51, "distance_to_the_valence_top_of_the_other_spin_eV": 0.35}, "structure": {"cell": {"a": 6.493, "b": 6.62, "c": 8.162, "alpha": 92.05, "beta": 98.93, "gamma": 120.07}, "sites": [["Cu", "1a", 0, 0, 0], ["C", "2i", 0.0399, 0.7421, 0.702], ["C", "2i", 0.2021, 0.3048, 0.3961], ["C", "2i", 0.2675, 0.1214, 0.3538], ["N", "2i", 0.0457, 0.752, 0.884], ["N", "2i", 0.2697, 0.3399, 0.8401], ["N", "2i", 0.3045, 0.1148, 0.1799], ["N", "2i", 0.4175, 0.7445, 0.1512], ["N", "2i", 0.426, 0.298, 0.8447], ["H", "2i", 0.0713, 0.6018, 0.6611], ["H", "2i", 0.0966, 0.4044, 0.096], ["H", "2i", 0.1227, 0.9453, 0.3663], ["H", "2i", 0.1985, 0.7575, 0.9457], ["H", "2i", 0.1892, 0.9086, 0.6787], ["H", "2i", 0.1988, 0.3161, 0.5296], ["H", "2i", 0.3452, 0.4779, 0.3761], ["H", "2i", 0.3695, 0.0039, 0.1655], ["H", "2i", 0.4329, 0.1591, 0.4412], ["H", "2i", 0.4376, 0.2782, 0.1628]], "relaxed_in": "r²SCAN+rVV10", "starting_structure": "a measured one from the Crystallography Open Database"}, "ground_state": {"method": "r²SCAN+rVV10", "program": "dft", "energy_above_hull_meV_per_atom": 189, "magnetic_order": "ferromagnetic", "kind_of_order_is_decided_in_this_method": false}, "notes_on_the_results": {"notes": ["Electrons, whose edge lies at the zone-boundary point k = (−0.5, 0.5, 0.5): 9.06 mₑ along [011], 34.4 at 22° from [101] and 250 at 18° from [110], with a harmonic mean of 20.9. Their density-of-states mass, that of one band with both spins which would hold as many carriers as all their valleys do, is 11.3 mₑ. At the edge's own wavevector, the next band of its spin lies 2.94 eV higher. Among the states within 0.1 eV of the edge, that vertical distance falls to about 2.45 eV. The other spin's edge lies about 2.50 eV higher.", "HSE06 puts the conduction bottom near k = (0.42, 0.18, −0.15), so the electrons' masses may differ from these.", "The gap of these bands, 1.62 eV, is well under HSE06's, 3.58, but HSE06 can overstate the gaps of such compounds, so either may be the nearer.", "The remaining notes are on the crystal's structure and ground state.", "Its volume ends 7% smaller than in the measured structure from which it began. The calculation leaves out thermal and zero-point expansion.", "The magnetic order is undecided, since the lowest states are too close to rank with confidence."], "on_the_method": {"known_error": "We have no test on magnets or on crystals of molecules or on bands as narrow as its electrons' and holes', whose masses depend strongly on the functional, and whose real carriers often hop as small polarons."}}, "run_times": {"this_property": ["r²SCAN+rVV10 single point with band energies, 5 runs (37 atoms, 144 k-points, spin-polarised): from 22 s (bands at 2 k-points) to 51 s (bands at 320 k-points) on 16 vCPUs (AMD EPYC), summing to 3.2 min.", "BoltzTraP2, band interpolation and Boltzmann transport (37 atoms, 3 bands, 373 irreducible k-points): 4 s on 4 vCPUs (AMD EPYC).", "Together these used 52 vCPU-minutes."]}}